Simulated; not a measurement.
{"formula": "CsC2AsH6Se2", "space_group": "C2/c", "property": "orbital make-up of the electronic states", "method": {"name": "r²SCAN, with Löwdin's projections of the states", "program": "our DFT code", "known_error": "In our tests on 61 crystals, our DFT code and VASP agreed within 0.05 eV on a centre and 1 point on a share nine times in ten, but another choice of orbitals often changes a share by 10 to 60% of itself, and typically moves a centre by 0.1 eV, or by 0.3 for an early metal's d and 0.7 for a metal's p."}, "notes": ["Our DFT code projects the states on free atoms' orbitals, made orthogonal by Löwdin's method, and our own script averages over energy, so counts and shares are approximate.", "A shell's centre is the mean energy of the middle 80% of its filled states, over all its element's atoms, and its marks are the means around their 10% and 90% points. Its count includes its share of the bonds, so a formally empty shell has one too.", "The shares of the highest filled and the lowest empty state are means over any states that are degenerate with them. Those within 0.3 eV can differ, since a flatter band nearby can outweigh that state.", "The rest of the states lies in shells that aren't named, such as most elements' outer s, or in no orbital, as between the atoms. Most metals' empty p shells aren't projected on, so their neighbours' counts and shares take in part of that weight.", "The empty d shell of Cs isn't projected on, so the other atoms' shares take in part of that weight.", "These states are calculated without spin–orbit coupling, which would split Cs 5p and Se 4p.", "The remaining notes are on the crystal's structure and ground state.", "The gap in r²SCAN is typically 20 to 30% too narrow, by our tests."], "values": {"filled_shells": {"Cs 5p": {"electrons_per_atom": 6.0, "centre_eV": -7.63, "lower_mark_eV": -7.7, "upper_mark_eV": -7.5}, "C 2p": {"electrons_per_atom": 3.5, "centre_eV": null, "lower_mark_eV": null, "upper_mark_eV": -3.2}, "As 4s": {"electrons_per_atom": 1.3, "centre_eV": -12.31, "lower_mark_eV": -15.2, "upper_mark_eV": -8.7}, "As 4p": {"electrons_per_atom": 2.7, "centre_eV": null, "lower_mark_eV": null, "upper_mark_eV": -2.9}, "H 1s": {"electrons_per_atom": 0.6, "centre_eV": -5.59, "lower_mark_eV": -6.8, "upper_mark_eV": -3.7}, "Se 4p": {"electrons_per_atom": 4.8, "centre_eV": -0.91, "lower_mark_eV": -4.0, "upper_mark_eV": -0.2}}, "shares_within_0.3_eV_of_the_valence_band_top_percent": {"Se 4p": 93, "C 2p": 3, "the rest": 3}, "shares_within_0.3_eV_of_the_conduction_band_bottom_percent": {"Se 4p": 44, "As 4s": 19, "As 4p": 8, "C 2p": 7, "H 1s": 1, "the rest": 20}, "shares_of_the_highest_filled_state_percent": {"Se 4p": 94, "C 2p": 3, "the rest": 2}, "shares_of_the_lowest_empty_state_percent": {"Se 4p": 41, "As 4s": 18, "As 4p": 6, "C 2p": 6, "H 1s": 1, "the rest": 28}}, "structure": {"cell": {"a": 9.955, "b": 10.143, "c": 9.826, "beta": 116.33}, "sites": [["Cs", "4e", 0, 0.1084, 0.25], ["C", "8f", 0.1338, 0.4451, 0.9064], ["As", "4e", 0, 0.6729, 0.25], ["H", "8f", 0.0676, 0.4812, 0.4304], ["H", "8f", 0.1996, 0.3876, 1.0081], ["H", "8f", 0.2058, 0.4925, 0.8636], ["Se", "8f", 0.137, 0.2102, 0.6574]], "relaxed_in": "r²SCAN", "starting_structure": "a measured one from the Crystallography Open Database"}, "ground_state": {"method": "r²SCAN", "program": "our DFT code", "energy_above_hull_meV_per_atom": 70, "magnetic_order": "none"}, "notes_on_the_results": {"notes": ["Part of C 2p lies far down, among the s bands, which pull its lower mark down to −7.0 eV, and can pull its centre too, which comes out at −5.32 eV, so neither is given as a value.", "Part of As 4p lies far down, among the s bands, which pull its lower mark down to −12.4 eV, and can pull its centre too, which comes out at −5.57 eV, so neither is given as a value.", "Energies are from the valence-band top, and states are counted down to −12 eV, or −17 for Cs 5p, C 2p, As 4s, As 4p and Se 4p. A shell may have gaps between its marks, so its centre is a mean and needn't be a level. Weight in a distant band can pull a mark far out, and the centre too.", "The highest energy at which Cs 5p holds most of the states is −7.49 eV, and the next band begins 1.10 eV above that."]}, "run_times": {"this_property": ["Our DFT code, r²SCAN single point with density of states (24 atoms, 48 k-points, 567-point k-mesh for the density of states): 45 s on 16 vCPUs (AMD EPYC)."]}}